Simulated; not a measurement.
{"material": "amorphous Co₇₅B₂₀Ti₅", "nominal_atomic_percent": {"B": 20.0, "Co": 75.0, "Ti": 5.0}, "how_its_cells_were_made": "The learned potential PET-OMat-S 1.0 cooled 4 melts of about 100 atoms (starting temperature 2300 to 2700 K) at 64 to 74 K/ps, with its pressure corrected to DFT's, to 45% of their starting temperature, and then to 300 K in a few ps. VASP, in r²SCAN at one k-point, with collinear spin from a ferromagnetic start, then relaxed each glass's atoms and volume at 0 K. So fast a quench leaves more disorder than a real glass has, and the composition may really crystallise or unmix.", "cell": "Number 2 of 4. One cell's values scatter about the glass's.", "atoms_in_the_cell": {"B": 20, "Co": 76, "Ti": 5}, "structure": {"method": "A learned potential's quench, relaxed in r²SCAN by VASP.", "cubic_cell_side_angstrom": 10.041, "positions_angstrom": {"B": [[2.22, 4.24, 2.14], [6.28, 6.89, 0.93], [9.32, 1.73, 0.78], [6.28, 0.35, 0.67], [9.59, 6.81, 1.2], [7.78, 6.86, 6.44], [1.98, 1.07, 8.03], [8.67, 9.89, 8.91], [1.19, 9.43, 3.55], [3.77, 4.98, 5.43], [4.26, 9.59, 5.66], [7.54, 4.27, 1.28], [0.53, 4.37, 1.67], [1.49, 8.38, 6.99], [4.85, 0.71, 9.71], [1.81, 5.0, 8.43], [5.68, 4.61, 8.16], [6.2, 7.69, 3.69], [5.15, 1.75, 3.55], [4.27, 9.08, 2.58]], "Co": [[1.88, 8.18, 4.99], [6.91, 8.35, 9.79], [7.74, 6.58, 4.45], [7.65, 4.12, 4.2], [9.29, 3.79, 0.25], [3.07, 5.84, 0.84], [9.77, 0.69, 2.66], [0.21, 9.94, 5.21], [8.0, 7.57, 2.19], [7.18, 1.06, 2.67], [0.09, 8.56, 2.03], [3.28, 2.56, 3.14], [8.93, 5.31, 2.45], [0.08, 4.13, 7.91], [2.55, 6.87, 8.55], [4.18, 4.81, 2.78], [4.55, 6.1, 7.02], [8.59, 2.1, 8.56], [0.52, 5.88, 9.74], [3.51, 8.07, 6.75], [1.08, 2.42, 1.67], [1.68, 7.94, 0.39], [2.38, 0.24, 6.28], [6.73, 5.0, 6.29], [2.62, 9.27, 8.64], [4.26, 1.05, 7.72], [8.01, 6.02, 0.21], [2.51, 8.05, 2.63], [4.73, 0.94, 1.8], [0.61, 2.06, 6.52], [9.01, 6.27, 8.03], [5.76, 4.87, 0.33], [2.58, 5.93, 4.06], [5.27, 6.0, 4.55], [2.43, 3.08, 7.76], [7.21, 2.33, 0.47], [7.84, 8.57, 7.58], [4.13, 7.94, 4.41], [3.19, 0.11, 3.92], [6.62, 6.5, 8.23], [4.66, 7.0, 2.12], [8.7, 2.89, 2.38], [6.8, 1.91, 4.85], [6.03, 3.21, 2.36], [4.37, 1.61, 5.42], [6.1, 0.13, 6.43], [4.71, 6.93, 9.55], [8.53, 3.31, 6.33], [6.54, 5.6, 2.56], [6.07, 7.86, 5.91], [2.54, 3.41, 5.38], [7.59, 4.2, 8.6], [6.19, 8.91, 1.99], [3.84, 3.33, 0.96], [1.18, 6.16, 2.13], [1.4, 1.62, 4.14], [5.22, 8.77, 8.16], [5.25, 3.65, 4.59], [9.25, 5.42, 5.79], [0.33, 9.8, 7.77], [2.99, 1.52, 9.8], [4.12, 8.97, 0.49], [6.42, 2.5, 7.1], [0.1, 7.03, 4.03], [0.68, 2.07, 9.14], [8.24, 10.0, 0.84], [5.61, 9.84, 4.09], [9.37, 8.09, 9.62], [9.65, 7.84, 6.23], [1.79, 3.88, 10.03], [4.46, 3.64, 6.84], [6.72, 0.58, 8.77], [9.08, 1.92, 4.48], [0.48, 0.1, 0.13], [5.25, 2.74, 9.17], [3.79, 4.75, 8.9]], "Ti": [[2.29, 0.28, 1.69], [8.08, 9.15, 4.16], [1.66, 5.92, 6.36], [0.49, 4.08, 4.05], [8.4, 0.7, 6.63]]}}, "density": {"method": "The volume that VASP's r²SCAN gave after the learned potential's quench.", "known_error": "Against 31 measured amorphous metals it was 3% high on average, and its root-mean-square error in a change was 9%.", "g_per_cm3": 8.09}}